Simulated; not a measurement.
{"formula": "Rh5CuIn6", "space_group": "P2/m", "property": "Bader charges", "method": {"name": "r²SCAN, with Bader's analysis of the density", "program": "our DFT code", "known_error": "In our tests on over 100 crystals, our DFT code's and VASP's mean charges of an element differed by 0.01 e in the median, and by about 0.3 e at most, in perchlorates, where our DFT code's match a calculation with all the electrons."}, "notes": ["Sites are numbered by element in the order of the structure's list, and are given only where an element's atoms differ by 0.05 e or more.", "A Bader charge is not an oxidation state: in a salt it's usually smaller, and in an alloy it also counts how the atoms share the space.", "Our own script averages the atoms' charges, and gives any maximum of the density on a bond between two like atoms of a non-metal or metalloid to those atoms.", "Electrons between the atoms, as in an electride, count as an atom's unless the density has a maximum there."], "structure": {"cell": {"a": 4.619, "b": 6.203, "c": 7.103, "beta": 103.34}, "sites": [["Rh", "1a", 0, 0, 0], ["Rh", "2m", 0.3241, 0, 0.6702], ["Rh", "2n", 0.3122, 0.5, 0.6729], ["Cu", "1b", 0, 0.5, 0], ["In", "2j", 0.5, 0.2494, 0], ["In", "4o", 0.1808, 0.2494, 0.3365]], "relaxed_in": "r²SCAN", "starting_structure": "a calculated one from the Alexandria database"}, "values": {"mean_charges_e": {"Rh": -0.72, "Cu": -0.11, "In": 0.62}, "charges_of_unlike_sites_e": {"Rh1": -0.74, "Rh2": -0.68, "Rh3": -0.75}, "mean_basin_volumes_Å3": {"Rh": 18.2, "Cu": 13.8, "In": 15.5}}, "ground_state": {"method": "r²SCAN", "program": "our DFT code", "energy_above_hull_meV_per_atom": 58, "magnetic_order": "none"}, "run_times": {"this_property": ["Our DFT code, r²SCAN single point with Bader charges (12 atoms, 440 k-points): 38 s on 16 vCPUs (Intel Xeon)."]}}